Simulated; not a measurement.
{"formula": "Mg8AgZn2", "space_group": "Immm", "property": "orbital make-up of the electronic states", "method": {"name": "r²SCAN, with Löwdin's projections of the states", "program": "our DFT code", "known_error": "In our tests on 61 crystals, our DFT code and VASP agreed within 0.05 eV on a centre and 1 point on a share nine times in ten, but another choice of orbitals often changes a share by 10 to 60% of itself, and typically moves a centre by 0.1 eV, or by 0.3 for an early metal's d and 0.7 for a metal's p."}, "notes": ["Our DFT code projects the states on free atoms' orbitals, made orthogonal by Löwdin's method, and our own script averages over energy, so counts and shares are approximate.", "A shell's centre is the mean energy of the middle 80% of its filled states, over all its element's atoms, and its marks are the means around their 10% and 90% points. Its count includes its share of the bonds, so a formally empty shell has one too.", "In our tests against measurement (in arXiv:1505.05245 and arXiv:2007.11150), r²SCAN put the d states of Zn and Cd 1.6 to 3.2 eV too high.", "Energies are from the Fermi level, and states are counted down to −12 eV, or −17 for Zn 3d. A shell may have gaps between its marks, so its centre is a mean and needn't be a level. Weight in a distant band can pull a mark far out, and the centre too.", "Densities of states are of both spins, and are converged to about 5%, except beside narrow peaks and in dips. Those at the Fermi level are averaged over about 0.1 eV, so beside a steep edge they take in its tail."], "caution": "Some of these results are doubtful; see the notes after them.", "values": {"filled_shells": {"Ag 4d": {"electrons_per_atom": 9.9, "centre_eV": -5.43, "lower_mark_eV": -5.7, "upper_mark_eV": -5.1}, "Zn 3d": {"electrons_per_atom": 10.0, "centre_eV": -7.59, "lower_mark_eV": -7.6, "upper_mark_eV": -7.5}}, "states_at_the_fermi_level_per_eV_per_atom": 0.3, "mean_states_per_eV_per_atom_in_ranges_from_the_fermi_level": {"−1.5 to 0 eV": 0.33, "−0.3 to 0 eV": 0.27, "0 to 0.3 eV": 0.3, "0 to 1.5 eV": 0.33}, "shares_at_the_fermi_level_percent": {"Ag 4d": 1, "the rest": 99}, "states_at_the_fermi_level_per_eV_per_atom_of_its_element": {"Ag 4d": 0.022, "Zn 3d": 0.003}}, "structure": {"cell": {"a": 4.55, "b": 7.172, "c": 13.397}, "sites": [["Mg", "4g", 0, 0.2929, 0], ["Mg", "4i", 0, 0, 0.1567], ["Mg", "8l", 0, 0.2231, 0.3442], ["Ag", "2b", 0, 0.5, 0.5], ["Zn", "4j", 0.5, 0, 0.3142]], "relaxed_in": "r²SCAN", "starting_structure": "a calculated one from the Alexandria database"}, "ground_state": {"method": "r²SCAN", "program": "our DFT code", "energy_above_hull_meV_per_atom": 35, "magnetic_order": "none"}, "notes_on_the_results": {"notes": ["Within 1.5 eV of the Fermi level the density of states, per eV and atom and averaged over about 0.1 eV, is highest (0.40) at +1.35 eV. Within 1.5 eV of the Fermi level it is lowest (0.25) at −0.30 eV.", "The rest of the states lies in shells that aren't named, such as most elements' outer s, or in no orbital, as between the atoms. At the Fermi level it is so large that the named shells are a poor description. Most metals' empty p shells aren't projected on, so their neighbours' counts and shares take in part of that weight."]}, "run_times": {"this_property": ["Our DFT code, r²SCAN single point with density of states (11 atoms, 8×8×8 k-mesh, 15×15×15 k-mesh for the density of states): 33 s on 16 vCPUs (AMD EPYC)."]}}